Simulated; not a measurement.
{"formula": "Ca3Cu2Ga4", "space_group": "C2/m", "property": "optical response and colour of a metal", "method": {"name": "r²SCAN", "program": "dft", "known_error": "In our tests on 21 metals, its reflectance near 633 nm missed the measured one by 4 percentage points in the median, but by 19 to 28 in copper, TiN and AuAl₂, and in an earlier test by 38 in VN."}, "notes": ["The spectrum is that of independent particles, without local fields or spin–orbit coupling. The free electrons' damping isn't calculated, but taken as 0.1 eV. The transitions between bands are smeared by 0.1 eV, and their lifetimes, which would smooth peaks and dips, are left out.", "A reflectance is a flat surface's at normal incidence, and the colour is that of its mirror reflection in daylight. They and ε are means over polarisations. The film is free-standing and has that mean ε, and the sunlight is AM1.5G. The sphere is far smaller than the wavelength, and a value for a range is a mean over photon energy.", "r²SCAN puts the filled d bands of Cu too high, so any transitions from them begin too low, in a true metal by some tenths of an eV.", "The lowest plasmon is taken as the first energy at which ε₁ rises through zero with an ε₂ under 2, or under 5 if that zero is sharp. The strongest peak of energy loss can lie far higher. Over 8 eV ε₁ often grazes zero, so the plasmon can be many eV wide, and another zero could have counted. Its energy hasn't been tested against measurement."], "structure": {"cell": {"a": 10.621, "b": 4.332, "c": 8.453, "beta": 105.61}, "sites": [["Ca", "2a", 0, 0, 0], ["Ca", "4i", 0.3762, 0, 0.3097], ["Cu", "4i", 0.3267, 0, 0.6645], ["Ga", "4i", 0.1089, 0, 0.4227], ["Ga", "4i", 0.2744, 0, 0.928]], "relaxed_in": "r²SCAN", "starting_structure": "a calculated one from the Alexandria database"}, "values": {"unscreened_plasma_energy_of_free_electrons_eV": 3.63, "least_unscreened_plasma_energy_over_polarisations_eV": 2.97, "polarisation_of_plasmon_and_onset": "in the direction in which the crystal conducts best", "lowest_plasmon_eV": 12.7, "interband_onset_eV": null, "reflectance_percent": {"450 nm": 58, "550 nm": 57, "633 nm": 60, "650 nm": 61}, "permittivity_at_633_nm": {"ε1": -5.8, "ε2": 17}, "interband_ε2": {"0.5 eV": 60, "0.75 eV": 42, "1 eV": 35, "1.25 eV": 24, "1.5 eV": 24, "2 eV": 16, "3 eV": 8.3, "5 eV": 5.1}, "plasmonic_quality_−ε1/ε2_at_633_nm": 0.35, "colour_CIELAB": {"L*": 81, "a*": 1, "b*": 0, "C*": 1}, "sunlight_absorbed_by_an_opaque_piece_percent": 39, "daylight_through_a_10_nm_film_percent": 28, "width_of_hyperbolic_range_eV": 0.0, "absorption_of_a_small_sphere_in_water_um2_per_um3": {"400 to 700 nm": 21, "700 to 1350 nm": 5.2}, "mean_interband_ε2_from_800_to_2500_nm": 34}, "ground_state": {"method": "r²SCAN", "program": "dft", "energy_above_hull_meV_per_atom": 25, "magnetic_order": "none"}, "notes_on_the_results": {"notes": ["The free electrons' plasma energy is 3.63 eV (4.3 along b, 3.5 at 33° from c and 3.0 at 48° from a). The plasmon is given for light polarised in the direction in which the crystal conducts best. With the transitions between bands, the lowest plasmon lies at 12.70 eV, where that polarisation's ε₁ rises through zero and ε₂, with the free electrons' part, is 0.33.", "For light polarised in the direction in which the crystal conducts best, the ε₂ of the transitions between bands is already over 1 at 0.3 eV, the lowest energy that is looked at, so no onset is given. A clear window, in which it stays under 1 just above the plasmon, is looked for only where the plasmon lies under 5 eV.", "At 633 nm, by axis, ε is −9.5 + 14i along b, −9.1 + 15i at 32° from c and 1.4 + 20i at 48° from a. Depending on the polarisation, the reflectance runs from 53 to 65%, a contrast of 11 points by the unrounded values.", "The absorption of a small sphere of it in water has no strong, clear peak between 0.5 and 5 eV, but rises to 95 μm² per μm³ by 5 eV. The sphere's plasmon needs ε₁ near −3.5 and a small ε₂.", "From 1.11 eV to 2.12 eV, ε₁ is negative for one polarisation and positive for another. But to count as hyperbolic it has to be larger in size than ε₂ in both, and no such range is 0.05 eV wide. Within that stretch it comes nearest at 1.55 eV, where ε is −12 + 27i at 22° from c and 8.9 + 19i at 38° from a.", "The remaining notes are on the crystal's structure and ground state.", "Another structure of this formula, one from Alexandria in space group C2/m too but with its atoms arranged differently, lies 7 meV per atom below the crystal."]}, "run_times": {"this_property": ["r²SCAN single point with independent-particle optics (9 atoms, 384 k-points, 131 bands, k·p interpolation between the k-points): 69 s on 16 vCPUs (Intel Xeon)."]}}